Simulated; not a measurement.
{"formula": "Ba3Cu2PuO9", "space_group": "C2/m", "property": "effective masses", "method": {"name": "r²SCAN without spin–orbit coupling or phonons, as the bare bands' conductivity masses, averaged over each edge's carriers at 300 K", "program": "The DFT code and BoltzTraP2 26.3.1", "known_error": "We have no test on magnets or on f bands, whose masses depend strongly on the functional."}, "notes": ["A carrier's mass is the harmonic mean over directions.", "The distance to the next band is the least at one k-point, among the states within 0.1 eV of the edge.", "The moments are held in their order, which a real crystal may have lost at 300 K. Another order, even of nearly the same energy, can halve or double a heavy mass.", "In reality an actinide's 5f bands are much changed by spin–orbit coupling and by correlation, which are left out, so the figures for any edge that is made of them are only a rough guide.", "The remaining notes are on the crystal's structure and ground state.", "A partly filled 5f shell has several states in r²SCAN, and a calculation can end in one that is up to 0.1 eV per atom above the lowest, with another gap and another ranking of the magnetic orders. An order of the 5f electrons can distort a crystal far more here than it really does: in our tests it strained a cubic one by 3.5%.", "r²SCAN puts the filled 5f levels of plutonium too high and the empty ones too low, so the real gap may be much wider than r²SCAN's, as it was by 1.5 to 2 eV in our tests of three dioxides.", "r²SCAN can choose the wrong magnetic order, or give one to a crystal that really has none."], "caution": "Some of these results are doubtful; see the notes after them.", "structure": {"cell": {"a": 10.2, "b": 5.643, "c": 7.218, "beta": 93.51}, "sites": [["Ba", "2a", 0, 0, 0], ["Ba", "4i", 0.3312, 0, 0.6963], ["Cu", "4i", 0.3381, 0, 0.147], ["Pu", "2c", 0, 0, 0.5], ["O", "2b", 0, 0.5, 0], ["O", "4e", 0.25, 0.25, 0], ["O", "4i", 0.1543, 0, 0.352], ["O", "8j", 0.0838, 0.2523, 0.6696]], "relaxed_in": "r²SCAN", "starting_structure": "a calculated one from the Alexandria database"}, "values": {"electron_mass_mₑ": 2.4, "electron_masses_by_direction_mₑ": {"along b": 1.4, "at 4° from [101]": 2.5, "at 16° from [10−1]": 7.2}, "electron_density_of_states_mass_mₑ": 2.8, "effective_density_of_conduction_states_at_300_K_per_cm3": 1.1e+20, "distance_to_the_next_conduction_band_of_its_spin_eV": 0.1, "hole_mass_mₑ": 1.9, "hole_masses_by_direction_mₑ": {"along a": 0.8, "along b": 3.2, "normal to the ab plane": 21}, "hole_density_of_states_mass_mₑ": 3.5, "effective_density_of_valence_states_at_300_K_per_cm3": 1.7e+20, "distance_to_the_next_valence_band_of_its_spin_eV": 0.18}, "ground_state": {"method": "r²SCAN", "program": "dft", "energy_above_hull_meV_per_atom": 35, "magnetic_order": "antiferromagnetic", "kind_of_order_is_decided_in_this_method": false}, "notes_on_the_results": {"notes": ["HSE06 puts a band edge in another valley, so the masses may differ from these.", "The gap of these bands, 0.63 eV, is well under HSE06's, 1.91, so their edges may be other states than the real ones, or have other shapes.", "The magnetic cell is twice as large as the crystal's primitive cell. That folds the bands, so the next band can be the same one, brought from another wavevector.", "The remaining notes are on the crystal's structure and ground state.", "The crystal's relaxation began in space group P-3m1 with 15 atoms in the primitive cell, and didn't keep that symmetry.", "The ground state's moments on plutonium are the spins alone, without the orbital moments that spin–orbit coupling brings. The real moments on plutonium, and their order, may be quite different, or they may vanish.", "The magnetic order is undecided, since the states that were compared may fill their orbitals differently.", "Against the structure on which the magnetic orders were first compared, the lowest one's relaxation strains the crystal by up to 4.6% and shifts atoms by up to 0.14 Å."]}, "run_times": {"this_property": ["r²SCAN single point with band energies, 7 runs (30 atoms, 288 k-points, spin-polarised): from 6.0 min (bands at 277 k-points) to 20 min (bands at 160 k-points) on 16 vCPUs (Intel Xeon), summing to 67 min.", "BoltzTraP2, band interpolation and Boltzmann transport (30 atoms, 20 bands, 535 irreducible k-points): 11 s on 4 vCPUs (AMD EPYC).", "Together these used 18 vCPU-hours."]}}